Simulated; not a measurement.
{"series": "A radical breaks one of a surface atom's bonds (the etchant: H; the surface: Si₀.₅Ge₀.₅(100)-(2×1), with one Cl on each dimer atom; the site: 5; the atom's end groups: Cl; the atom's bonds to the solid: 3; the atom that the radical attacks: the reacting one; the kind of bond: one to the solid)", "what_changes": "the bond", "about": "These values are gathered from the members' own records, and the series may have further members that aren't given here. A pair of members is compared in the methods that have both. The methods disagree on it if two put it in opposite orders, each by more than any stated margin, and it's otherwise too close to tell if one is within that margin. Signs are counted likewise. A percentage is null where the mean size is within the margin. Agreement between methods doesn't show that they're right.", "quantities": [{"quantity": "the largest rise on the whole way from the reactants to the products, any desorption included, in eV", "methods_and_checks": [{"for": ["to *Ge (a back bond)", "to *SiCl (a dimer bond)"], "about": "Plane-wave PAW DFT on slabs in VASP 6.6.1, with no zero-point terms. A learned potential proposed the structures, r²SCAN+rVV10 converged them, and any other method is a single point on those. For five abstractions of H from silanes and germane by H or Br atoms in the gas, whose measured activation energies are 0.03 to 0.22 eV, r²SCAN+rVV10 and HSE06-D3(BJ) gave no barrier, and CCSD(T) on r²SCAN+rVV10's paths was 67% too low, so all missed our mark. The highest step of one atom's removal didn't predict the measured activation energies of eight whole etches of Si and SiO₂, and missed our mark. Three of those, all by halogens or their atoms, had a stage for which no path to a stable product was found, and the other five were off by 0.8 eV on average (about 80%). These checks, and any counts of repeated searches, are from calculations in our DFT code, another code. The quickest 26 of 28 steps that were searched afresh in both codes had the same sort of outcome, though in one a search found only a part of the path. Their r²SCAN+rVV10 barriers and other energies differed by a mean 0.018 eV (under 2%), and by at most 0.05 eV but for two reaction energies (0.13 and 0.28 eV), whose searches probably found different products. The other 2 weren't compared. RPBE has no dispersion term, so can put a state that dispersion binds, as it does a large adsorbed molecule, far too high. The methods' agreement is therefore also counted without it. A value “on a cluster” is a hybrid's on the slab, corrected to the named method on a cluster that is cut from it, and so isn't independent of that hybrid's."}, {"for": ["to *Si (a back bond)"], "about": "Plane-wave PAW DFT on slabs in VASP 6.6.1, with no zero-point terms. A learned potential proposed the structures, r²SCAN+rVV10 converged them, and any other method is a single point on those. For five abstractions of H from silanes and germane by H or Br atoms in the gas, whose measured activation energies are 0.03 to 0.22 eV, r²SCAN+rVV10 and HSE06-D3(BJ) gave no barrier, and CCSD(T) on r²SCAN+rVV10's paths was 67% too low, so all missed our mark. The highest step of one atom's removal didn't predict the measured activation energies of eight whole etches of Si and SiO₂, and missed our mark. Three of those, all by halogens or their atoms, had a stage for which no path to a stable product was found, and the other five were off by 0.8 eV on average (about 80%). These checks, and any counts of repeated searches, are from calculations in our DFT code, another code. The quickest 26 of 28 steps that were searched afresh in both codes had the same sort of outcome, though in one a search found only a part of the path. Their r²SCAN+rVV10 barriers and other energies differed by a mean 0.018 eV (under 2%), and by at most 0.05 eV but for two reaction energies (0.13 and 0.28 eV), whose searches probably found different products. The other 2 weren't compared. RPBE has no dispersion term, so can put a state that dispersion binds, as it does a large adsorbed molecule, far too high. The methods' agreement is therefore also counted without it."}], "members": [{"member": "to *Ge (a back bond)", "note": "No saddle was found. Its own record lists a doubt. Its path was found by leading the etchant in along one line, and a free one may react elsewhere first.", "r²SCAN+rVV10": 0.0}, {"member": "to *Si (a back bond)", "note": "No path was found. A search for the etchant's first reaction there has a record of its own."}, {"member": "to *SiCl (a dimer bond)", "note": "No saddle was found. Its own record lists a doubt. Its path was found by leading the etchant in along one line, and a free one may react elsewhere first.", "r²SCAN+rVV10": 0.0}]}, {"quantity": "the reaction energy, in eV", "methods_and_checks": [{"for": ["to *Ge (a back bond)", "to *SiCl (a dimer bond)"], "about": "Plane-wave PAW DFT on slabs in VASP 6.6.1, with no zero-point terms. A learned potential proposed the structures, r²SCAN+rVV10 converged them, and any other method is a single point on those. For five abstractions of H from silanes and germane by H or Br atoms in the gas, whose measured activation energies are 0.03 to 0.22 eV, r²SCAN+rVV10 and HSE06-D3(BJ) gave no barrier, and CCSD(T) on r²SCAN+rVV10's paths was 67% too low, so all missed our mark. The highest step of one atom's removal didn't predict the measured activation energies of eight whole etches of Si and SiO₂, and missed our mark. Three of those, all by halogens or their atoms, had a stage for which no path to a stable product was found, and the other five were off by 0.8 eV on average (about 80%). These checks, and any counts of repeated searches, are from calculations in our DFT code, another code. The quickest 26 of 28 steps that were searched afresh in both codes had the same sort of outcome, though in one a search found only a part of the path. Their r²SCAN+rVV10 barriers and other energies differed by a mean 0.018 eV (under 2%), and by at most 0.05 eV but for two reaction energies (0.13 and 0.28 eV), whose searches probably found different products. The other 2 weren't compared. RPBE has no dispersion term, so can put a state that dispersion binds, as it does a large adsorbed molecule, far too high. The methods' agreement is therefore also counted without it. A value “on a cluster” is a hybrid's on the slab, corrected to the named method on a cluster that is cut from it, and so isn't independent of that hybrid's."}, {"for": ["to *Si (a back bond)"], "about": "Plane-wave PAW DFT on slabs in VASP 6.6.1, with no zero-point terms. A learned potential proposed the structures, r²SCAN+rVV10 converged them, and any other method is a single point on those. For five abstractions of H from silanes and germane by H or Br atoms in the gas, whose measured activation energies are 0.03 to 0.22 eV, r²SCAN+rVV10 and HSE06-D3(BJ) gave no barrier, and CCSD(T) on r²SCAN+rVV10's paths was 67% too low, so all missed our mark. The highest step of one atom's removal didn't predict the measured activation energies of eight whole etches of Si and SiO₂, and missed our mark. Three of those, all by halogens or their atoms, had a stage for which no path to a stable product was found, and the other five were off by 0.8 eV on average (about 80%). These checks, and any counts of repeated searches, are from calculations in our DFT code, another code. The quickest 26 of 28 steps that were searched afresh in both codes had the same sort of outcome, though in one a search found only a part of the path. Their r²SCAN+rVV10 barriers and other energies differed by a mean 0.018 eV (under 2%), and by at most 0.05 eV but for two reaction energies (0.13 and 0.28 eV), whose searches probably found different products. The other 2 weren't compared. RPBE has no dispersion term, so can put a state that dispersion binds, as it does a large adsorbed molecule, far too high. The methods' agreement is therefore also counted without it."}], "members": [{"member": "to *Ge (a back bond)", "note": "Its own record lists a doubt.", "r²SCAN+rVV10": -0.89, "HSE06-D3(BJ)": -0.79, "rev-vdW-DF2": -1.02, "RPBE": -0.65, "ωB97M-V on a cluster": -0.89}, {"member": "to *Si (a back bond)", "note": "Other bonds changed too, so its value isn't this step's. A search for the etchant's first reaction there has a record of its own."}, {"member": "to *SiCl (a dimer bond)", "note": "Its own record lists a doubt.", "r²SCAN+rVV10": -1.24, "HSE06-D3(BJ)": -1.18, "rev-vdW-DF2": -1.31, "RPBE": -0.92, "ωB97M-V on a cluster": -1.23}], "agreement": {"margin": 0.03, "all methods but RPBE and ωB97M-V on a cluster": {"on_each_member's_sign": {"agree": 2, "disagree": 0}, "on_each_pair's_order": {"agree": 1, "disagree": 0}}, "all methods": {"on_each_member's_sign": {"agree": 2, "disagree": 0}, "on_each_pair's_order": {"agree": 1, "disagree": 0}}, "HSE06-D3(BJ) against r²SCAN+rVV10": {"on_each_member's_sign": {"agree": 2, "disagree": 0}, "on_each_pair's_order": {"agree": 1, "disagree": 0}, "mean_difference": 0.08, "mean_absolute_difference_as_percent_of_the_mean_size": 7.5, "mean_absolute_difference_in_changes_between_members_as_percent_of_their_mean_size": 11.4}, "rev-vdW-DF2 against r²SCAN+rVV10": {"on_each_member's_sign": {"agree": 2, "disagree": 0}, "on_each_pair's_order": {"agree": 1, "disagree": 0}, "mean_difference": -0.1, "mean_absolute_difference_as_percent_of_the_mean_size": 9.4, "mean_absolute_difference_in_changes_between_members_as_percent_of_their_mean_size": 17.1}, "RPBE against r²SCAN+rVV10": {"on_each_member's_sign": {"agree": 2, "disagree": 0}, "on_each_pair's_order": {"agree": 1, "disagree": 0}, "mean_difference": 0.28, "mean_absolute_difference_as_percent_of_the_mean_size": 26.3, "mean_absolute_difference_in_changes_between_members_as_percent_of_their_mean_size": 22.9}, "ωB97M-V on a cluster against r²SCAN+rVV10": {"on_each_member's_sign": {"agree": 2, "disagree": 0}, "on_each_pair's_order": {"agree": 1, "disagree": 0}, "mean_difference": 0.005, "mean_absolute_difference_as_percent_of_the_mean_size": 0.5, "mean_absolute_difference_in_changes_between_members_as_percent_of_their_mean_size": 2.9}}}]}